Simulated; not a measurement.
{"formula": "Ge3Si", "space_group": "P-4m2", "property": "Raman spectrum", "method": {"name": "harmonic modes at Γ, from force constants, Born charges and Raman tensors by perturbation theory in r²SCAN, with Placzek's formula for a powder's areas at 532 nm and 300 K, off resonance", "program": "The DFT code, with our own scripts for the modes, their symmetries and their areas", "known_error": "In our tests on 40 insulators, half of 110 measured Raman lines were met within 1.4%, and nine in ten within 7%; the line of largest area was the one that is measured strongest in 8 of 10 crystals (whose spectra we took from memory), and no efficiency was set against a measured one."}, "notes": ["Strongest means of largest area. Widths aren't calculated, and a narrow line may stand taller.", "Only a few kinds of bond are examined in naming a mode's motion, so it may also stretch others.", "Polar modes are given at their transverse frequencies, with only the Raman area that is scattered within about 15 cm⁻¹ of those. Their longitudinal and oblique waves scatter at other frequencies, and are left out of the lines, the total and the shares."], "caution": "Some of these results are doubtful; see the notes after them.", "values": {"lines_allowed_by_symmetry": 6, "strongest_line_cm-1": 396, "strongest_line_percent_of_area": 34, "strongest_line_efficiency_1e-9_per_cm_per_sr": 9700, "total_efficiency_1e-9_per_cm_per_sr": 29000, "lines": [{"frequency_cm-1": 96, "symmetry": "E", "area_percent_of_strongest": 2, "kinetic_energy_and_motion": "Ge 86%"}, {"frequency_cm-1": 241, "symmetry": "A1", "area_percent_of_strongest": 14, "kinetic_energy_and_motion": "Ge 100%"}, {"frequency_cm-1": 274, "symmetry": "B2", "area_percent_of_strongest": 35, "kinetic_energy_and_motion": "Ge 94%; stretches Ge–Ge"}, {"frequency_cm-1": 281, "symmetry": "E", "area_percent_of_strongest": 85, "kinetic_energy_and_motion": "Ge 98%; stretches Ge–Ge"}, {"frequency_cm-1": 396, "symmetry": "E", "area_percent_of_strongest": 100, "kinetic_energy_and_motion": "Si 72%, Ge 28%; stretches Ge–Si"}, {"frequency_cm-1": 403, "symmetry": "B2", "area_percent_of_strongest": 60, "kinetic_energy_and_motion": "Si 82%, Ge 18%; stretches Ge–Si"}], "optical_modes_by_where_symmetry_allows_them": {"Raman": "A1", "Raman and infrared": "2B2 + 3E"}, "mean_electronic_permittivity": 14.69}, "structure": {"cell": {"a": 3.967, "c": 5.604}, "sites": [["Ge", "1a", 0, 0, 0], ["Ge", "2g", 0, 0.5, 0.2557], ["Si", "1c", 0.5, 0.5, 0.5]], "relaxed_in": "r²SCAN", "starting_structure": "an ordered model of a disordered alloy, made by putting other elements into a structure from the Materials Project or the Crystallography Open Database and relaxing it with the learned potential PET-OMat"}, "ground_state": {"method": "r²SCAN", "program": "dft", "energy_above_hull_meV_per_atom": 8, "magnetic_order": "none"}, "notes_on_the_results": {"notes": ["The line at 281 cm⁻¹ is 85% as strong as the strongest, so a small error could make them change places.", "With a least direct gap of only 0.87 eV in r²SCAN, the Raman strengths are rough, and in our test a gap of 1.2 eV gave ZnO the wrong strongest line. They grow fast as a gap narrows, so any error in the gap shows in them, and a laser of 2.33 eV that is near the real gap, or above it, gives other strengths, by resonance.", "A separate calculation of its harmonic spectrum, by frozen waves, found no imaginary mode at its own wavevectors.", "The remaining notes are on the crystal's structure and ground state.", "At its size, the gap in r²SCAN is typically 20 to 40% too narrow, by our tests, and can be under half the real one."]}, "run_times": {"this_property": ["r²SCAN DFPT Γ-point phonons, permittivity and Born charges with their ground state (4 atoms, 256 k-points, 1,372-point k-mesh for the density and further k-points of its own for the field's response): 67 s on 4 vCPUs (AMD EPYC 9R45).", "r²SCAN DFPT Raman tensors and χ⁽²⁾ with their ground state (4 atoms, 144 k-points, 2,250-point k-mesh for the density and further k-points of its own for the field's response): 2.5 min on 16 vCPUs (AMD EPYC).", "Together these used 44 vCPU-minutes."]}}